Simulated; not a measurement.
{"series": "on bare β-Si₃N₄(0001): a precursor of Si dissociates at its bond to Cl", "what_changes": "the rest of the precursor", "about": "These values are gathered from the members' own records, and the series may have further members that aren't given here. A pair of members is compared in the methods that have both. The methods disagree on it if two put it in opposite orders, each by more than any stated margin, and it's otherwise too close to tell if one is within that margin. Signs are counted likewise. A percentage is null where the mean size is within the margin. Agreement between methods doesn't show that they're right.", "quantities": [{"quantity": "the adsorption energy, in eV", "methods_and_checks": ["Plane-wave PAW DFT on slabs in VASP 6.6.1, with no zero-point terms. A learned potential proposed the structures, r²SCAN+rVV10 converged them, and any other method is a single point on those. This sort of step missed our check against measurements. Against 2 measured activation energies of water's and methanol's sticking on Si(001), with zero-point terms added, r²SCAN+rVV10 was off by 0.45 eV on average (123% of their mean size), and too low in each. On the same structures the error was 0.27 eV (74%) in HSE06-D3(BJ), 0.33 eV (92%) in rev-vdW-DF2, 0.15 eV (40%) in RPBE. An apparent activation energy of sticking is only a rough measure of the saddle's energy from the gas. No precursor was checked. These checks, and any counts of repeated searches, are from calculations in our DFT code, another code. On our DFT code's structures for 81 cases, VASP's barriers and energies differed from that code's by a mean 0.016 eV in r²SCAN+rVV10 (1.4% of their mean size), by 0.009 eV or less in HSE06-D3(BJ) and RPBE (under 1%), and by 0.031 eV in rev-vdW-DF2 (3%). In the 38 quickest of 64 cases that were repeated whole, r²SCAN+rVV10's values differed by a median 0.013 eV (1%). But three of those searches ended with another path or site, and had values up to fourfold, or 1.5 eV, apart. RPBE has no dispersion term, so can put a state that dispersion binds, as it does a large adsorbed molecule, far too high. The methods' agreement is therefore also counted without it."], "members": [{"member": "SiCl₄", "note": "Its own record lists a doubt.", "r²SCAN+rVV10": -2.92, "HSE06-D3(BJ)": -3.25, "rev-vdW-DF2": -2.73, "RPBE": -1.06}, {"member": "SiH₂Cl₂", "note": "In its adsorbed state a bond of the gas is already over 20% longer.", "r²SCAN+rVV10": -3.51, "HSE06-D3(BJ)": -3.75, "rev-vdW-DF2": -3.28, "RPBE": -1.92}], "agreement": {"margin": 0.03, "all methods but RPBE": {"on_each_member's_sign": {"agree": 2, "disagree": 0}, "on_each_pair's_order": {"agree": 1, "disagree": 0}}, "all methods": {"on_each_member's_sign": {"agree": 2, "disagree": 0}, "on_each_pair's_order": {"agree": 1, "disagree": 0}}, "HSE06-D3(BJ) against r²SCAN+rVV10": {"on_each_member's_sign": {"agree": 2, "disagree": 0}, "on_each_pair's_order": {"agree": 1, "disagree": 0}, "mean_difference": -0.285, "mean_absolute_difference_as_percent_of_the_mean_size": 8.9, "mean_absolute_difference_in_changes_between_members_as_percent_of_their_mean_size": 15.3}, "rev-vdW-DF2 against r²SCAN+rVV10": {"on_each_member's_sign": {"agree": 2, "disagree": 0}, "on_each_pair's_order": {"agree": 1, "disagree": 0}, "mean_difference": 0.21, "mean_absolute_difference_as_percent_of_the_mean_size": 6.5, "mean_absolute_difference_in_changes_between_members_as_percent_of_their_mean_size": 6.8}, "RPBE against r²SCAN+rVV10": {"on_each_member's_sign": {"agree": 2, "disagree": 0}, "on_each_pair's_order": {"agree": 1, "disagree": 0}, "mean_difference": 1.72, "mean_absolute_difference_as_percent_of_the_mean_size": 53.7, "mean_absolute_difference_in_changes_between_members_as_percent_of_their_mean_size": 45.8}}}, {"quantity": "the reaction energy, in eV", "methods_and_checks": ["Plane-wave PAW DFT on slabs in VASP 6.6.1, with no zero-point terms. A learned potential proposed the structures, r²SCAN+rVV10 converged them, and any other method is a single point on those. This sort of step missed our check against measurements. Against 2 measured activation energies of water's and methanol's sticking on Si(001), with zero-point terms added, r²SCAN+rVV10 was off by 0.45 eV on average (123% of their mean size), and too low in each. On the same structures the error was 0.27 eV (74%) in HSE06-D3(BJ), 0.33 eV (92%) in rev-vdW-DF2, 0.15 eV (40%) in RPBE. An apparent activation energy of sticking is only a rough measure of the saddle's energy from the gas. No precursor was checked. These checks, and any counts of repeated searches, are from calculations in our DFT code, another code. On our DFT code's structures for 81 cases, VASP's barriers and energies differed from that code's by a mean 0.016 eV in r²SCAN+rVV10 (1.4% of their mean size), by 0.009 eV or less in HSE06-D3(BJ) and RPBE (under 1%), and by 0.031 eV in rev-vdW-DF2 (3%). In the 38 quickest of 64 cases that were repeated whole, r²SCAN+rVV10's values differed by a median 0.013 eV (1%). But three of those searches ended with another path or site, and had values up to fourfold, or 1.5 eV, apart. RPBE has no dispersion term, so can put a state that dispersion binds, as it does a large adsorbed molecule, far too high. The methods' agreement is therefore also counted without it."], "members": [{"member": "SiCl₄", "note": "Its own record lists a doubt.", "r²SCAN+rVV10": -3.37, "HSE06-D3(BJ)": -3.69, "rev-vdW-DF2": -3.12, "RPBE": -1.5}, {"member": "SiH₂Cl₂", "note": "In its adsorbed state a bond of the gas is already over 20% longer.", "r²SCAN+rVV10": -4.04, "HSE06-D3(BJ)": -4.3, "rev-vdW-DF2": -3.77, "RPBE": -2.46}], "agreement": {"margin": 0.03, "all methods but RPBE": {"on_each_member's_sign": {"agree": 2, "disagree": 0}, "on_each_pair's_order": {"agree": 1, "disagree": 0}}, "all methods": {"on_each_member's_sign": {"agree": 2, "disagree": 0}, "on_each_pair's_order": {"agree": 1, "disagree": 0}}, "HSE06-D3(BJ) against r²SCAN+rVV10": {"on_each_member's_sign": {"agree": 2, "disagree": 0}, "on_each_pair's_order": {"agree": 1, "disagree": 0}, "mean_difference": -0.29, "mean_absolute_difference_as_percent_of_the_mean_size": 7.8, "mean_absolute_difference_in_changes_between_members_as_percent_of_their_mean_size": 9.0}, "rev-vdW-DF2 against r²SCAN+rVV10": {"on_each_member's_sign": {"agree": 2, "disagree": 0}, "on_each_pair's_order": {"agree": 1, "disagree": 0}, "mean_difference": 0.26, "mean_absolute_difference_as_percent_of_the_mean_size": 7.0, "mean_absolute_difference_in_changes_between_members_as_percent_of_their_mean_size": 3.0}, "RPBE against r²SCAN+rVV10": {"on_each_member's_sign": {"agree": 2, "disagree": 0}, "on_each_pair's_order": {"agree": 1, "disagree": 0}, "mean_difference": 1.73, "mean_absolute_difference_as_percent_of_the_mean_size": 46.6, "mean_absolute_difference_in_changes_between_members_as_percent_of_their_mean_size": 43.3}}}]}